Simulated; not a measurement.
{"formula": "Zr2CoIrSb2", "space_group": "Pm", "property": "electric field gradients and quadrupole couplings", "method": {"name": "r²SCAN", "program": "dft", "known_error": "These runs use's own PAW data, which differ from the ground state's."}, "notes": ["The gradients are for atoms at rest. Vzz is the tensor's principal value of largest size. A coupling is the size of eQVzz/h, for the isotope's tabulated quadrupole moment Q (Stone, IAEA, INDC(NDS)-0833, 2021). A site's number counts its element's sites in the structure's order.", "Spin–orbit coupling is left out, which can move the gradients at and beside Ir and Sb. In our tests it moved some heavy elements' by next to nothing, and Bi's in Bi₂Se₃ by over half.", "The remaining notes are on the crystal's structure and ground state.", "r²SCAN puts the magnetic metals Cr, Fe and Co too low in energy beside many of their compounds, so one that has been made can seem unstable, most of all where that element is among its competing phases.", "With spin–orbit coupling a gap in r²SCAN is usually too narrow, so it needn't be nearer the real one than the gap without."], "caution": "Some of these results are doubtful; see the notes after them.", "values": {"sites": {"Zr1": {"Vzz_1e21_V_per_m2": -0.26, "asymmetry": 0.48, "isotope": "91Zr", "quadrupole_coupling_size_MHz": 1.1, "highest_NQR_line_MHz": 0.317}, "Zr2": {"Vzz_1e21_V_per_m2": 2.08, "asymmetry": 0.51, "isotope": "91Zr", "quadrupole_coupling_size_MHz": 8.87, "highest_NQR_line_MHz": 2.54}, "Zr3": {"Vzz_1e21_V_per_m2": 1.6, "asymmetry": 0.07, "isotope": "91Zr", "quadrupole_coupling_size_MHz": 6.8, "highest_NQR_line_MHz": 2.04}, "Zr4": {"Vzz_1e21_V_per_m2": 1.42, "asymmetry": 0.13, "isotope": "91Zr", "quadrupole_coupling_size_MHz": 6.06, "highest_NQR_line_MHz": 1.81}, "Zr5": {"Vzz_1e21_V_per_m2": 1.89, "asymmetry": 0.61, "isotope": "91Zr", "quadrupole_coupling_size_MHz": 8.03, "highest_NQR_line_MHz": 2.27}, "Zr6": {"Vzz_1e21_V_per_m2": 1.63, "asymmetry": 0.14, "isotope": "91Zr", "quadrupole_coupling_size_MHz": 6.92, "highest_NQR_line_MHz": 2.07}, "Zr7": {"Vzz_1e21_V_per_m2": -1.71, "asymmetry": 0.22, "isotope": "91Zr", "quadrupole_coupling_size_MHz": 7.29, "highest_NQR_line_MHz": 2.17}, "Zr8": {"Vzz_1e21_V_per_m2": 1.74, "asymmetry": 0.91, "isotope": "91Zr", "quadrupole_coupling_size_MHz": 7.4, "highest_NQR_line_MHz": 1.99}, "Co1": {"Vzz_1e21_V_per_m2": -0.29, "asymmetry": 0.25, "isotope": "59Co", "quadrupole_coupling_size_MHz": 2.92, "highest_NQR_line_MHz": 0.622}, "Co2": {"Vzz_1e21_V_per_m2": -1.26, "asymmetry": 0.16, "isotope": "59Co", "quadrupole_coupling_size_MHz": 12.8, "highest_NQR_line_MHz": 2.74}, "Co3": {"Vzz_1e21_V_per_m2": 0.24, "asymmetry": 0.92, "isotope": "59Co", "quadrupole_coupling_size_MHz": 2.46, "highest_NQR_line_MHz": 0.479}, "Co4": {"Vzz_1e21_V_per_m2": -1.11, "asymmetry": 0.08, "isotope": "59Co", "quadrupole_coupling_size_MHz": 11.3, "highest_NQR_line_MHz": 2.41}, "Ir1": {"Vzz_1e21_V_per_m2": 4.13, "asymmetry": 0.45, "Vzz_axis": "along its bonds to Sb and Zr", "isotope": "191Ir", "quadrupole_coupling_size_MHz": 81.5, "highest_NQR_line_MHz": 42.1}, "Ir2": {"Vzz_1e21_V_per_m2": -0.93, "asymmetry": 0.66, "Vzz_axis": "at 17° to its shortest bond (to Zr)", "isotope": "191Ir", "quadrupole_coupling_size_MHz": 18.4, "highest_NQR_line_MHz": 9.82}, "Ir3": {"Vzz_1e21_V_per_m2": -0.76, "asymmetry": 0.01, "Vzz_axis": "at 20° to its shortest bond (to Zr)", "isotope": "191Ir", "quadrupole_coupling_size_MHz": 15.0, "highest_NQR_line_MHz": 7.51}, "Ir4": {"Vzz_1e21_V_per_m2": 4.06, "asymmetry": 0.39, "Vzz_axis": "along its bonds to Sb and Zr", "isotope": "191Ir", "quadrupole_coupling_size_MHz": 80.1, "highest_NQR_line_MHz": 41.1}, "Sb1": {"Vzz_1e21_V_per_m2": -0.55, "asymmetry": 0.88, "isotope": "121Sb", "quadrupole_coupling_size_MHz": 7.23, "highest_NQR_line_MHz": 1.95}, "Sb2": {"Vzz_1e21_V_per_m2": 1.87, "asymmetry": 0.74, "isotope": "121Sb", "quadrupole_coupling_size_MHz": 24.6, "highest_NQR_line_MHz": 6.79}, "Sb3": {"Vzz_1e21_V_per_m2": -3.64, "asymmetry": 0.43, "isotope": "121Sb", "quadrupole_coupling_size_MHz": 47.8, "highest_NQR_line_MHz": 13.9}, "Sb4": {"Vzz_1e21_V_per_m2": 1.74, "asymmetry": 0.91, "isotope": "121Sb", "quadrupole_coupling_size_MHz": 22.8, "highest_NQR_line_MHz": 6.14}, "Sb5": {"Vzz_1e21_V_per_m2": -3.14, "asymmetry": 0.72, "isotope": "121Sb", "quadrupole_coupling_size_MHz": 41.3, "highest_NQR_line_MHz": 11.4}, "Sb6": {"Vzz_1e21_V_per_m2": -1.63, "asymmetry": 0.72, "isotope": "121Sb", "quadrupole_coupling_size_MHz": 21.4, "highest_NQR_line_MHz": 5.93}, "Sb7": {"Vzz_1e21_V_per_m2": 1.55, "asymmetry": 0.13, "isotope": "121Sb", "quadrupole_coupling_size_MHz": 20.4, "highest_NQR_line_MHz": 6.1}, "Sb8": {"Vzz_1e21_V_per_m2": 2.98, "asymmetry": 0.32, "isotope": "121Sb", "quadrupole_coupling_size_MHz": 39.1, "highest_NQR_line_MHz": 11.5}}}, "structure": {"cell": {"a": 7.61, "b": 4.386, "c": 14.544, "beta": 99.89}, "sites": [["Zr", "1a", 0, 0, 0], ["Zr", "1a", 0.2426, 0, 0.7509], ["Zr", "1a", 0.4919, 0, 0.5027], ["Zr", "1a", 0.7466, 0, 0.2433], ["Zr", "1b", 0.0054, 0.5, 0.5039], ["Zr", "1b", 0.2457, 0.5, 0.2436], ["Zr", "1b", 0.5006, 0.5, 0.0037], ["Zr", "1b", 0.758, 0.5, 0.7553], ["Co", "1a", 0.1856, 0, 0.5651], ["Co", "1a", 0.6871, 0, 0.0613], ["Co", "1a", 0.939, 0, 0.8159], ["Co", "1b", 0.1857, 0.5, 0.0607], ["Ir", "1a", 0.4341, 0, 0.3103], ["Ir", "1b", 0.4372, 0.5, 0.815], ["Ir", "1b", 0.6871, 0.5, 0.5656], ["Ir", "1b", 0.9358, 0.5, 0.3109], ["Sb", "1a", 0.1236, 0, 0.3795], ["Sb", "1a", 0.371, 0, 0.1189], ["Sb", "1a", 0.6331, 0, 0.8792], ["Sb", "1a", 0.8817, 0, 0.63], ["Sb", "1b", 0.1198, 0.5, 0.8786], ["Sb", "1b", 0.3669, 0.5, 0.6257], ["Sb", "1b", 0.6237, 0.5, 0.3756], ["Sb", "1b", 0.873, 0.5, 0.1188]], "relaxed_in": "r²SCAN", "starting_structure": "a calculated one from the Open Quantum Materials Database"}, "ground_state": {"method": "r²SCAN", "program": "dft", "energy_above_hull_meV_per_atom": 19, "magnetic_order": "none"}, "notes_on_the_results": {"notes": ["By Löwdin's projections in the DFT code, Ir1's d orbitals hold 8.15 electrons, and dxy + dx²−y² − (dxz + dyz)/2 − dz² is +0.02, with z along the axis of Vzz; Ir2's d orbitals hold 8.15 electrons, and dxy + dx²−y² − (dxz + dyz)/2 − dz² is +0.01, with z along the axis of Vzz; Ir4's d orbitals hold 8.15 electrons, and dxy + dx²−y² − (dxz + dyz)/2 − dz² is +0.02, with z along the axis of Vzz. These counts move charge from anions to cations, so they compare only between sites with like neighbours, and to about 0.03 electron. A positive imbalance makes Vzz more positive, but uneven p orbitals, which aren't counted, often outweigh it.", "The gradient at Ir1, Ir2, Ir3 and Ir4 is less sure than the known error says.", "Where the asymmetry is near 1, Vzz's sign and axis say little.", "The remaining notes are on the crystal's structure and ground state.", "The ground state's band edges weren't searched for again with spin–orbit coupling, so its gap with that may be too wide.", "Without spin–orbit coupling, a narrow gap in r²SCAN of a compound of Sb, Te, Hg or Tl can be too wide as well as too narrow."]}, "run_times": {"this_property": ["r²SCAN single point with electric field gradients (24 atoms, 80 k-points): 1.9 min on 4 vCPUs (Intel Xeon).", "r²SCAN single point (24 atoms, 80 k-points): 71 s on 16 vCPUs (AMD EPYC).", "Together these used 26 vCPU-minutes."]}}